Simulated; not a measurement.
{"formula": "ScNiSn", "space_group": "Pnma", "property": "electric field gradients and quadrupole couplings", "method": {"name": "r²SCAN", "program": "our DFT code", "known_error": "In our tests on 74 crystals, 83 quadrupole couplings of various elements lay typically 10% from the measured ones, and within 25% four times in five, though small ones can be far off."}, "notes": ["The gradients are for atoms at rest. Vzz is the tensor's principal value of largest size. A coupling is the size of eQVzz/h, for the isotope's tabulated quadrupole moment Q (Stone, IAEA, INDC(NDS)-0833, 2021).", "Spin–orbit coupling is left out, which can move the gradients at and beside Sn. In our tests it moved some heavy elements' by next to nothing, and Bi's in Bi₂Se₃ by over half.", "The gradient at Ni is less sure than the known error says. In our repeats of gradients over 0.3 × 10²¹ V/m² that passed our other checks, our DFT code's and VASP's sizes differed by over a quarter at 17 of 48 sites of Ni and 12 of 44 of Ir, against 4% of all others."], "caution": "Some of these results are doubtful; see the notes after them.", "values": {"sites": {"Sc": {"Vzz_1e21_V_per_m2": -0.86, "asymmetry": 0.01, "Vzz_axis": "at 23° to its shortest bond (to Ni)", "isotope": "45Sc", "quadrupole_coupling_size_MHz": 4.59, "highest_NQR_line_MHz": 0.983}, "Ni": {"Vzz_1e21_V_per_m2": 1.64, "asymmetry": 0.81, "isotope": "61Ni", "quadrupole_coupling_size_MHz": 6.42, "highest_NQR_line_MHz": 3.54}, "Sn": {"Vzz_1e21_V_per_m2": 11.8, "asymmetry": 0.15}}}, "structure": {"cell": {"a": 6.672, "b": 4.348, "c": 7.44}, "sites": [["Sc", "4c", 0.0118, 0.25, 0.2091], ["Ni", "4c", 0.2968, 0.25, 0.9187], ["Sn", "4c", 0.1991, 0.25, 0.589]], "relaxed_in": "r²SCAN", "starting_structure": "a measured one from the Crystallography Open Database"}, "ground_state": {"method": "r²SCAN", "program": "our DFT code", "energy_above_hull_meV_per_atom": 0, "magnetic_order": "none"}, "notes_on_the_results": {"notes": ["Among the atoms of Sc, Vzz lies along 2 different directions.", "At Ni and Sn, a coarser mesh of k-points may change the gradient by up to a quarter, or by 0.04 × 10²¹ V/m² where it is small.", "Where the asymmetry is near 1, Vzz's sign and axis say little."]}, "run_times": {"this_property": ["Our DFT code, r²SCAN single point with electric field gradients (12 atoms, 840 k-points): 17 s on 16 vCPUs (AMD EPYC).", "Our DFT code, r²SCAN single point with electric field gradients (12 atoms, 400 k-points): 27 s on 4 vCPUs (AMD EPYC).", "Together these used 6.3 vCPU-minutes."]}}